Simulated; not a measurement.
{"formula": "In3AlAs4", "space_group": "P-43m", "property": "surface energy and band edges", "of": {"face": "(2 1 0)", "terminations": ["As, with 2 In at 0.58 Å beneath it as cut", "As, with InAl at 0.64 Å beneath it as cut"]}, "method": {"name": "r²SCAN+rVV10 on a slab, with HSE06 for the band edges that are marked so", "program": "dft", "known_error": "In our tests on ten faces, ionisation energies were on average 0.4 eV off in HSE06 and 0.8 in r²SCAN, and up to 1.1 and 1.7 too low (MgO), and seven faces' affinities 0.3 and 0.4 eV off on average, and up to 0.9 and 1.2; the surface energy is untested."}, "notes": ["The cut parts a slightly buckled plane of atoms, and a face that ends in the whole plane can have very different values.", "The cut breaks 8.8 In–As (2.63 Å) and 1.3 Al–As (2.47 Å) bonds per nm², for the two new faces together.", "The slab's two sides differ, so its energy and stress are their means, and any pair of numbers is in the order of the terminations.", "The slab is bare and stoichiometric. A learned potential (PET-OMat) chose its cut and starting positions, from which r²SCAN+rVV10 relaxed it, with its middle held. A reconstruction may have been missed."], "caution": "Some of these results are doubtful; see the notes after them.", "structure": {"cell": {"a": 5.972}, "sites": [["In", "3c", 0, 0.5, 0.5], ["Al", "1a", 0, 0, 0], ["As", "4e", 0.2391, 0.2391, 0.2391]], "relaxed_in": "r²SCAN+rVV10", "starting_structure": "an ordered model of a disordered alloy, made by putting other elements into a structure from the Materials Project or the Crystallography Open Database and relaxing it with the learned potential PET-OMat", "slab": {"atoms": 48, "thickness_A": 16.0, "surface_cell": {"a": 5.97, "b": 13.35, "gamma": 90.0}}}, "values": {"mean_surface_energy_J_per_m2": 0.97, "ionisation_energy_eV": [4.79, 5.03], "electron_affinity_eV": [4.05, 4.28], "ionisation_energy_hse06_eV": [4.88, 5.14], "electron_affinity_hse06_eV": [3.85, 4.1], "mean_tensile_surface_stress_averaged_over_directions_N_per_m": 1.5, "outer_atoms_move_out_from_slab_middle_A": [{"As": -0.26}, {"As": -0.25}]}, "ground_state": {"method": "r²SCAN+rVV10", "program": "dft", "energy_above_hull_meV_per_atom": 8, "magnetic_order": "none"}, "notes_on_the_results": {"notes": ["Relaxing forms new As–As bonds of 2.56 Å.", "It moves In atoms by up to 1.3 Å, so the values are of a face that has rearranged, and may no longer end as it was cut.", "Another cut of this face gives 1.03 J/m², as the mean of its two sides.", "Another cut of this face gives 1.01 J/m².", "The remaining notes are on the crystal's structure and ground state.", "At its size, the gap in r²SCAN+rVV10 is typically 20 to 40% too narrow, by our tests, and can be under half the real one."]}, "run_times": {"this_property": ["The learned potential PET-OMat, first guess at the structure, which DFT may not use (8 atoms): 8 s on 4 vCPUs (Intel Xeon).", "The learned potential PET-OMat, screening and relaxations of candidate slabs, 4 runs (at most 128 atoms): from 69 s (1 face) to 5.0 min (9 faces) on 16 vCPUs (AMD EPYC), summing to 9.0 min.", "r²SCAN+rVV10 single point, 22 runs: from 14 s (24 atoms, 25 k-points, cell with vacuum) to 7.8 min (96 atoms, 25 k-points, cell with vacuum) on 16 vCPUs (AMD EPYC), summing to 38 min.", "r²SCAN+rVV10 single point, 8 runs: from 10 s (8 atoms, 150 k-points) to 67 s (8 atoms, 931 k-points) on 4 vCPUs (AMD EPYC), summing to 3.9 min.", "r²SCAN+rVV10 relaxation in a fixed cell, 11 runs (cell with vacuum): from 12 s (32 atoms, 16 k-points, 2 steps) to 6.0 min (64 atoms, 4 k-points, 21 steps) on 16 vCPUs (AMD EPYC), summing to 24 min.", "r²SCAN+rVV10 single point with band energies, 5 runs (cell with vacuum): from 29 s (32 atoms, 25 k-points, bands at 20 k-points) to 9.6 min (96 atoms, 25 k-points, bands at 14 k-points) on 16 vCPUs (AMD EPYC), summing to 19 min.", "r²SCAN+rVV10 single point with band energies (8 atoms, 5×5×5 k-mesh, bands at 1 k-point): 7 s on 4 vCPUs (AMD EPYC).", "HSE06 single point (8 atoms, 5×5×5 k-mesh): 11 s on 16 vCPUs (AMD EPYC).", "HSE06 single point, 3 runs (cell with vacuum): from 4.6 min (24 atoms, 9 k-points) to 12 min (32 atoms, 6 k-points) on 16 vCPUs (AMD EPYC), summing to 23 min.", "HSE06 single point, 2 runs (64 atoms, 4 k-points, cell with vacuum): 66 min to 3.2 h each on 32 vCPUs.", "Together these used 169 vCPU-hours.", "These runs were for 6 cuts of its faces together."]}}